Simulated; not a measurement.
{"formula": "ZrPd", "space_group": "Cmcm", "property": "relaxed structure and ground state", "method": {"name": "r²SCAN0", "program": "dft", "in_general": "The crystal is relaxed with density functional theory in a plane-wave PAW code, using r²SCAN0, a hybrid of r²SCAN with a quarter of exact exchange, with spin. DFT starts from a learned potential's guess (PET-MAD or PET-OMat) where that lies near the starting structure, and from the starting structure too where the guess goes far. A few collinear magnetic orders are tried wherever a moment survives, and the relaxation keeps the starting symmetry unless such an order lowers it. All this is at 0 K, for perfectly ordered crystals, without zero-point energy, spin–orbit coupling, a Hubbard U or long-range dispersion forces. Here r²SCAN relaxes each crystal first and searches its magnetic orders. r²SCAN0 then relaxes it again on a coarser k-mesh, and its energy is corrected to the usual mesh by the change that r²SCAN shows between the two. In HSE06, where we tested it, that leaves an error of about 2 meV per atom in an insulator, and up to 20 in a metal. Where both functionals give a crystal no moments and a gap of over 0.15 eV, and r²SCAN shows that the coarser mesh displaces its structure, that is corrected in the same way."}, "notes": ["r²SCAN0 began from r²SCAN's result, and ran on a coarser k-mesh. Its energy is corrected to the usual mesh by the change that r²SCAN shows between the two, which in a metal leaves it uncertain by 5 to 20 meV per atom."], "structure": {"cell": {"a": 3.317, "b": 10.451, "c": 4.337}, "sites": [["Zr", "4c", 0, 0.1397, 0.25], ["Pd", "4c", 0, 0.4113, 0.25]], "relaxed_in": "r²SCAN0", "starting_structure": "a calculated one from the Materials Project", "before_relaxation": {"space_group": "Cmcm", "cell": {"a": 3.377, "b": 10.417, "c": 4.333}, "sites": [["Zr", "4c", 0, 0.1408, 0.25], ["Pd", "4c", 0, 0.4108, 0.25]]}}, "values": {"volume_Å3_per_atom": 18.79, "density_g_per_cm3": 8.73, "formation_energy_eV_per_atom": -0.794, "band_gap_eV": 0.0, "magnetic_order": "none"}, "notes_on_the_results": {"notes": ["Relaxed ZrPd: space group Cmcm, 4 atoms in the primitive cell, 18.79 Å³ per atom, 8.73 g/cm³", "Neighbours: Zr has 7 Pd (4 at 2.78, 1 at 2.84 and 2 at 2.91 Å) and 8 Zr (2 at 3.32, 4 at 3.57 and 2 at 3.64 Å). Pd has 7 Zr (4 at 2.78, 1 at 2.84 and 2 at 2.91 Å) and 4 Pd (2 at 2.85 and 2 at 3.32 Å).", "Formation energy: −0.794 eV per atom, from ω-Zr (space group P6/mmm; r²SCAN0 puts this form 18 meV per atom lower than hcp Zr) and fcc Pd (space group Fm-3m, ferromagnetic in the lowest state that our search found in r²SCAN0, unlike the real metal).", "Magnetism: no moments. No lower state with moments came from a search in r²SCAN, or from a start with high spins in r²SCAN0.", "r²SCAN had relaxed the crystal to 19.02 Å³ per atom.", "Band gap (r²SCAN0): none, so it is a metal."]}, "run_times": {"this_calculation": ["r²SCAN single point, 9 runs (4 atoms): from 5 s (432 k-points, light settings) to 18 s (3,000 k-points) on 4 vCPUs, summing to 80 s.", "r²SCAN single point, 2 runs (8 atoms, spin-polarised, light settings): 9 s (240 k-points) and 14 s (216 k-points) on 16 vCPUs (Intel Xeon).", "r²SCAN single point, 2 runs (8 atoms, spin-polarised, light settings): 3 s (216 k-points) and 3 s (240 k-points) on one H100 GPU.", "r²SCAN relaxation (4 atoms, 480 k-points, 6 steps): 3 s on one H100 GPU.", "r²SCAN relaxation (4 atoms, 3,000 k-points, 4 steps): 13 s on 16 vCPUs (Intel Xeon).", "r²SCAN0 single point, 3 runs (4 atoms, 324 k-points): from 69 s to 4.3 min (spin-polarised) on 16 vCPUs (AMD EPYC), summing to 7.7 min.", "r²SCAN0 relaxation (4 atoms, 324 k-points, 7 steps): 3.9 min on 16 vCPUs (AMD EPYC).", "Together these used 3.3 vCPU-hours and 9 s of an H100."]}}